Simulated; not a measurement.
{"formula": "CaLaGa3OS6", "space_group": "P2_1", "property": "piezoelectric response", "method": {"name": "r²SCAN, from the Berry phases and stresses of strained cells, the Born charges and the vibrations at Γ, at 0 K", "program": "dft", "known_error": "In our tests of r²SCAN on three crystals like wurtzite, d₃₃ was 2 to 20% from the measured one, and a soft crystal's coefficients, or those whose electrons' and atoms' parts largely cancel, can be much further off."}, "notes": ["The coefficients are the independent ones of one domain, in Voigt's notation, with x along a and y in the plane of a and b. e is for a held strain, and d for a free crystal. Both change sign in the inverted crystal.", "The remaining notes are on the crystal's structure and ground state.", "The gap in r²SCAN is typically 20 to 30% too narrow, by our tests."], "values": {"largest_longitudinal_e_C_per_m2": 0.23, "largest_longitudinal_d_pC_per_N": 3.3, "largest_shear_d_pC_per_N": 5.2, "size_of_hydrostatic_d_pC_per_N": 2.0, "largest_longitudinal_g_mV_m_per_N": 32.9, "largest_thickness_coupling_k2_percent": 0.5, "largest_shear_thickness_coupling_k2_percent": 0.7, "largest_clamped_film_e31f_C_per_m2": 0.23, "largest_harvesting_figure_GPa": 0.56, "e_C_per_m2": {"e14": 0.07, "e16": -0.04, "e21": -0.15, "e22": -0.08, "e23": -0.1, "e25": 0.14, "e34": -0.05, "e36": 0.12}, "d_pC_per_N": {"d14": 2.2, "d16": -1.6, "d21": -1.3, "d22": -0.1, "d23": -0.6, "d25": 5.2, "d34": -1.5, "d36": 4.4}, "elastic_constants_GPa": {"C11": 110, "C12": 33.0, "C13": 32.3, "C22": 109, "C23": 48.0, "C33": 107, "C44": 30.9, "C55": 27.5, "C66": 27.7, "C15": 3.3, "C25": 0.8, "C35": 2.0, "C46": 0.5}}, "structure": {"cell": {"a": 6.058, "b": 9.33, "c": 9.325, "beta": 90.11}, "sites": [["Ca", "2a", 0.0118, 0, 0.4059], ["La", "2a", 0.013, 0.3044, 0.1005], ["Ga", "2a", 0.4295, 0.0275, 0.1234], ["Ga", "2a", 0.4307, 0.2808, 0.3765], ["Ga", "2a", 0.5003, 0.1554, 0.7441], ["O", "2a", 0.2842, 0.1606, 0.2422], ["S", "2a", 0.2065, 0.7867, 0.6165], ["S", "2a", 0.2071, 0.5174, 0.8854], ["S", "2a", 0.2493, 0.2193, 0.5791], ["S", "2a", 0.2504, 0.488, 0.3196], ["S", "2a", 0.2541, 0.0852, 0.9141], ["S", "2a", 0.2521, 0.8232, 0.1857]], "relaxed_in": "r²SCAN", "starting_structure": "a calculated one from the Materials Project"}, "ground_state": {"method": "r²SCAN", "program": "dft", "energy_above_hull_meV_per_atom": 0, "magnetic_order": "none"}, "notes_on_the_results": {"notes": ["The longitudinal e is largest in size along (x, y, z) = (−0.57, 0.63, 0.53), at −0.23 C/m². Of that, +0.17 comes from the electrons with the atoms held, and −0.40 from the atoms' shifts.", "A plate's most nearly longitudinal thickness vibration has a coupling k² of up to 0.5%, with the plate's normal along (x, y, z) = (−0.61, −0.61, 0.52). Along it, the static permittivity with the cell held is 11.1, and the stiffness against stretching is 96 GPa. A shear thickness vibration's k² is up to 0.7%, with the normal along (x, y, z) = (−0.73, 0.00, 0.69). Its motion is along (x, y, z) = (0.00, 1.00, 0.00), with an e of 0.14 C/m² in size and a stiffness at zero field of 28.7 GPa. The static permittivity along that normal is 11.1.", "In a film that its substrate holds in the plane, the transverse coefficient e₃₁,f, which is the charge on its faces for a stretch in the plane, is up to 0.23 C/m² in size, with the film's normal along b. With that normal, e₃₁,f is −0.23 C/m² for a stretch along (x, y, z) = (0.78, 0.00, −0.63), against +0.04 for one across that. Of the −0.23, +0.14 comes from the electrons with the atoms held, and −0.37 from the atoms' shifts. The harvesting figure e₃₁,f²/ε is up to 0.56 GPa, with the normal along b, where the film's relative permittivity is 11.1.", "In size, the largest longitudinal d is 3.3 pC/N, along (x, y, z) = (−0.59, −0.59, 0.56). The largest voltage coefficient g of a plate with electrodes on its faces, which is d over the free crystal's permittivity, both along its normal, is 32.9 mV m/N, along (x, y, z) = (−0.59, −0.59, 0.55). The largest shear coefficient of any cut is 5.2 pC/N in size, with the field along b, and the shear in the plane normal to the field. The hydrostatic coefficient, which is the polarisation that an equal pressure on all sides gives, is 2.0 pC/N in size. For a field along the polar axis, in whichever sense gives the larger result, the least of the three principal strain coefficients is −1.7 pC/N."]}, "run_times": {"this_property": ["r²SCAN DFPT Γ-point phonons, permittivity and Born charges with their ground state (24 atoms, 16 k-points, further k-points of its own for the field's response): 2.4 min on 16 vCPUs (Intel Xeon).", "r²SCAN single point with Berry-phase polarisation, 5 runs (24 atoms, 36 k-points): 46 to 65 s each on 4 vCPUs (Intel Xeon), summing to 4.7 min.", "r²SCAN single point with Berry-phase polarisation, 4 runs (24 atoms, 36 k-points): 28 to 42 s each on 16 vCPUs (Intel Xeon), summing to 2.3 min.", "Together these used 94 vCPU-minutes."]}}